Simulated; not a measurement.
{"property": "core-level binding energies and their shifts (XPS)", "surface": "bare Si(100), with buckled dimers (p(2×2))", "species": "Ta(NtBu)(NEt2)3 ((tert-butylimido)tris(diethylamido)tantalum), after a reaction on the surface. It is split into C12H29N3Ta (bonded to the surface's Si) and C4H10N (bonded to the surface's Si). Within the adsorbate 1 Ta–N bond opened.", "structure_from": "r²SCAN+rVV10 in our DFT code relaxed it, after a search with a learned potential. That search was for the whole adsorbate and met this product on the way, so other products may lie lower, and the barrier to it wasn't calculated. In that functional it lies at -3.86 eV from the clean slab and the free adsorbate.", "series": ["Core levels of the products of the adsorption of compounds of Ta on bare Si(100), with buckled dimers (p(2×2)), changing the ligands", "Core levels of the products of the adsorption of Ta(NtBu)(NEt2)3 on the bare (100) faces of group IV, changing the crystal", "Core levels of the products of the adsorption of Ta(NtBu)(NEt2)3 on Si(100), changing how the surface is ended"], "slab": "The slab was cut from the bulk crystal, with 7 atomic layers and an H-capped back. The lowest 2 layers and their H are held. Its pattern was then repeated in a wider cell. Here its cell has 112 Si, 71 H, Ta, 16 C and 4 N in all, on 2.36 nm², which makes 0.42 of the added species per nm². The p(2×2) buckling stands in for the real face's closely related c(4×2).", "definition": "A binding energy is the energy that takes one electron out of that atom's core shell, with the other electrons relaxed and the nuclei held, as in the main line of an X-ray photoelectron spectrum (XPS). It counts from the clean face's vacuum level, with the substrate's own lines held where they are on the clean face, as spectra are aligned in practice. A measured spectrum counts from the sample's Fermi level, and so lies several eV lower, so it's the distances between the lines here, the substrate's included, that compare with one. A shift is this line less the other, so that a positive one is a higher binding energy. Its initial-state part is the change in the depth of the shell's Kohn–Sham level without a hole, and its final-state part is the rest, which is negative where the hole is better screened. Satellites, multiplets and vibrations are left out.", "method": "Plane-wave PAW DFT in VASP 6.6.1, in r²SCAN, HSE06 and PBEsol, all on that one structure, with a cutoff of 450 eV, real-space projectors, Gaussian smearing of 0.05 eV, a shifted 2×2 mesh, and the Coulomb kernel cut off across the vacuum. The PAW files are Si_GW, H, Ta_pv, C and N_GW. Each energy is the difference of two self-consistent total energies, with and without the hole (ΔSCF). The hole is spherical and has no spin, and the rest of the core is frozen. The runs have no spin. The electron leaves the slab. Our own classical correction turns the thin slab, with a hole in every cell, into a thick solid with one hole. It treats the hole as a charge in a layered dielectric (after Komsa and Pasquarello, Phys. Rev. Lett. 110, 095505, 2013), whose permittivity is the slab's own answer to a field in r²SCAN. With a hole the bands' fillings are held, with few or no empty bands, so VASP's warnings of too few bands and of their order are expected. The energy is minimised until a step gains under 3 meV, or for at most 16 steps (twice, if those still gain over 30), in PBEsol from the ground state's orbitals, and then in each other functional from the last one's. That aims at the state which grows out of the ground state, though where the hole pulls an empty level down, electrons can drift into it. HSE06 took one point of that mesh, plus r²SCAN's change from there to the whole mesh. Charges are Bader's, from critic2, and count the hole's own. They're only a rough guide to a shift, since a hole makes its atom's basin swell, and the border between two atoms of one element moves easily. So a species' gain of Bader electrons overstates what the hole draws from the slab, most of all where its atom is bonded to the surface. A bond here is a distance within about 0.4 Å of the sum of two covalent radii.", "scale": "The calculation gives only differences, so each functional is made to match one measured line of each element, which no shift depends on: Ta 4f7/2 at 21.6 eV from the Fermi level in tantalum (as given by the X-Ray Data Booklet), with HSE06 made to match r²SCAN on TaCl5 gas instead; N 1s at 405.52 eV in NH3 gas (as given by Jana and Herbert, 2023); C 1s at 290.84 eV in CH4 gas (as given by Wang and Chong, 2025); Si 2p3/2 at 107.1 eV in SiH4 gas (our estimate from the 107.3 eV that Ozaki et al., 2016 give for Si 2p, which we take for the doublet's centre). ", "known_errors": "Our lab check was on bare and ended faces of Si, Ge, diamond and SiC, small organic molecules on Si and Ge, and bare III–V faces. r²SCAN missed 31 measured shifts between two lines of one element in one sample by 0.12 eV on average, or 25% of their mean size (HSE06 by 0.12 eV and PBEsol by 0.14 eV), and by 0.6 at most, and had the right sign in 24 of the 25 of 0.2 eV or more. It missed 6 distances between lines of unlike elements by 0.17 eV on average, or 0.06% (HSE06 by 0.16 eV and PBEsol by 0.24 eV), and by 0.3 at most. In a change of those from one species or surface to another it missed by 0.23 eV, or 25% of the changes' mean size. That met our own marks. It had no case like this one, with such a species on this sort of substrate, so these values' errors may be larger. A transition metal's own line in a compound is less sure: r²SCAN missed 6 measured shifts of Ti, Cr, Fe and Co between gases by 0.45 eV on average, or 18% (HSE06 by 0.30 eV). The scale of Ta is set in a metallic crystal, and carries over to other materials less well. On such scales r²SCAN's binding energies of gases were off from measurements by -0.1 to +0.1 eV for Sn, -1.2 to -0.3 eV for Ti, -1.1 to -0.3 eV for Cr, +0.3 to +0.4 eV for Fe and +0.2 to +0.9 eV for Co (at most 0.3%), and no other element was tested. A distance between such a line and another element's has that error too, and shifts between like compounds should be surer. On the molecules by which we chose the PAW files, r²SCAN's shifts differed on average from those of all-electron PySCF, whose whole core relaxes, by 0.19 eV for Ta (6%; 3 molecules; 0.07 eV in the final-state part alone), 0.04 eV for N (1%; 8 molecules; 0.02 eV in the final-state part alone), 0.05 eV for C (1%; 10 molecules; 0.03 eV in the final-state part alone) and 0.18 eV for Si (7%; 6 molecules; 0.11 eV in the final-state part alone). In tests on a few insulators and semiconductors, a line moved by 0.03 eV on average and 0.16 at most with the holes twice as far apart, at the same coverage (21 holes, in PBEsol); by 0.03 eV on average and 0.10 at most with a thicker slab (9 holes, in PBEsol); by 0.01 eV on average and 0.08 at most with a finer k-mesh (15 holes, in PBEsol); by 0.03 eV on average and 0.13 at most with a cutoff of 600 eV and exact projectors (9 holes, in r²SCAN). No shift of a surface species from a free molecule was checked against measurements, and such a one also has the error of the face's vacuum level. The lines are for this coverage, and include the field of the species in the other cells. In three PBEsol tests outside metals, a quarter of the coverage moved a line by 0.14 to 0.37 eV, or 14 to 27% of the species' change to the vacuum level. A line also depends on its structure: bonds 0.02 Å shorter moved one molecule's Hf 4f by 0.22 eV.", "not_calculated": "The lines of 1 further sort of atom in or beside the species.", "substrate": {"about": "Its own lines are of a hole on one atom near the clean slab's middle, which is only 4 Å under its outermost atoms, moved by their initial-state shifts to the mean of that element's atoms there.", "binding_energy_eV": {"Si 2p3/2": {"r²SCAN": 104.24, "HSE06": 104.29, "PBEsol": 104.34}}, "standard_deviation_of_those_atoms'_levels_in_r²SCAN_eV": {"Si": 0.17}, "electronic_permittivity_in_the_slab's_middle_in_r²SCAN": 12.9, "change_of_the_vacuum_level_from_the_clean_face's_in_r²SCAN_eV": -1.34}, "lines": [{"line": "Ta 4f7/2", "atom": "Ta1", "which_is": "Ta in C12H29N3Ta, bonded to 3 N, and to Si of the surface", "atoms_like_it_with_itself": 1, "bond_lengths_ang": {"N": [1.93, 1.96, 1.97], "surface Si": [2.53]}, "height_over_the_clean_face's_outermost_heavy_atom_ang": 2.0, "doubt": "Its energy was slow to settle, probably as electrons drifted into a level that the hole pulls down. So every functional's value may include some or all of that transfer, and a measured line may be split, or lie higher. ", "binding_energy_eV": {"r²SCAN": 29.54, "HSE06": 29.46, "PBEsol": 29.07}, "shifts": [{"from": "free Ta(NtBu)(NEt2)3's Ta bonded to 4 N", "eV": {"r²SCAN": 0.7, "HSE06": 0.74, "PBEsol": 0.62}, "initial-state_part_in_r²SCAN_eV": 2.77, "final-state_part_in_r²SCAN_eV": -2.07}], "in_r²SCAN": {"bader_charge_without_and_with_the_hole_e": [2.04, 1.57], "species'_gain_of_bader_electrons_with_the_hole": 0.81, "correction_for_the_hole's_images_already_included_eV": 1.46}}, {"line": "N 1s", "atom": "N2", "which_is": "N in C4H10N, bonded to 2 C, and to Si of the surface", "atoms_like_it_with_itself": 1, "bond_lengths_ang": {"C": [1.45, 1.45], "surface Si": [1.73]}, "height_over_the_clean_face's_outermost_heavy_atom_ang": 1.3, "binding_energy_eV": {"r²SCAN": 402.72, "HSE06": 402.68, "PBEsol": 402.83}, "shifts": [{"from": "free Ta(NtBu)(NEt2)3's N bonded to 2 C and Ta", "eV": {"r²SCAN": -0.1, "HSE06": -0.18, "PBEsol": -0.16}, "initial-state_part_in_r²SCAN_eV": 1.1, "final-state_part_in_r²SCAN_eV": -1.2}], "in_r²SCAN": {"bader_charge_without_and_with_the_hole_e": [-1.56, -1.35], "species'_gain_of_bader_electrons_with_the_hole": 0.19, "correction_for_the_hole's_images_already_included_eV": 1.49}}, {"line": "C 1s", "atom": "C3", "which_is": "C in C4H10N, bonded to 2 H, N and C", "atoms_like_it_with_itself": 2, "bond_lengths_ang": {"H": [1.09, 1.1], "N": [1.45], "C": [1.52]}, "height_over_the_clean_face's_outermost_heavy_atom_ang": 2.6, "binding_energy_eV": {"r²SCAN": 290.45, "HSE06": 290.43, "PBEsol": 290.42}, "shifts": [{"from": "free Ta(NtBu)(NEt2)3's C bonded to 2 H, N and C (the mean of 6 such atoms, at 290.82 eV in r²SCAN, which lie from 290.63 to 291.03)", "eV": {"r²SCAN": -0.38, "HSE06": -0.43, "PBEsol": -0.42}, "initial-state_part_in_r²SCAN_eV": 0.93, "final-state_part_in_r²SCAN_eV": -1.31}], "in_r²SCAN": {"bader_charge_without_and_with_the_hole_e": [0.47, -0.71], "species'_gain_of_bader_electrons_with_the_hole": 0.19, "range_of_the_like_atoms'_initial-state_shifts_from_this_one_eV": [0.0, 0.11], "correction_for_the_hole's_images_already_included_eV": 1.59}}, {"line": "N 1s", "atom": "N4", "which_is": "N in C12H29N3Ta, bonded to C and Ta, and to Si of the surface", "atoms_like_it_with_itself": 1, "bond_lengths_ang": {"C": [1.49], "Ta": [1.93], "surface Si": [1.82]}, "height_over_the_clean_face's_outermost_heavy_atom_ang": 1.5, "binding_energy_eV": {"r²SCAN": 403.02, "HSE06": 403.07, "PBEsol": 403.11}, "shifts": [{"from": "free Ta(NtBu)(NEt2)3's N bonded to C and Ta", "eV": {"r²SCAN": 1.46, "HSE06": 1.45, "PBEsol": 1.32}, "initial-state_part_in_r²SCAN_eV": 2.98, "final-state_part_in_r²SCAN_eV": -1.52}], "in_r²SCAN": {"bader_charge_without_and_with_the_hole_e": [-1.6, -1.36], "species'_gain_of_bader_electrons_with_the_hole": 0.4, "correction_for_the_hole's_images_already_included_eV": 1.49}}, {"line": "N 1s", "atom": "N5", "which_is": "N in C12H29N3Ta, bonded to 2 C and Ta", "atoms_like_it_with_itself": 2, "bond_lengths_ang": {"C": [1.46, 1.48], "Ta": [1.97]}, "height_over_the_clean_face's_outermost_heavy_atom_ang": 2.6, "binding_energy_eV": {"r²SCAN": 403.64, "HSE06": 403.69, "PBEsol": 403.72}, "shifts": [{"from": "free Ta(NtBu)(NEt2)3's N bonded to 2 C and Ta", "eV": {"r²SCAN": 0.83, "HSE06": 0.84, "PBEsol": 0.73}, "initial-state_part_in_r²SCAN_eV": 2.38, "final-state_part_in_r²SCAN_eV": -1.55}], "in_r²SCAN": {"bader_charge_without_and_with_the_hole_e": [-1.27, -1.19], "species'_gain_of_bader_electrons_with_the_hole": 0.39, "range_of_the_like_atoms'_initial-state_shifts_from_this_one_eV": [0.0, 0.14], "correction_for_the_hole's_images_already_included_eV": 1.57}}, {"line": "C 1s", "atom": "C6", "which_is": "C in C12H29N3Ta, bonded to N and 3 C", "atoms_like_it_with_itself": 1, "bond_lengths_ang": {"N": [1.49], "C": [1.52, 1.53, 1.53]}, "height_over_the_clean_face's_outermost_heavy_atom_ang": 2.1, "binding_energy_eV": {"r²SCAN": 291.3, "HSE06": 291.35, "PBEsol": 291.29}, "shifts": [{"from": "free Ta(NtBu)(NEt2)3's C bonded to N and 3 C", "eV": {"r²SCAN": 0.48, "HSE06": 0.47, "PBEsol": 0.36}, "initial-state_part_in_r²SCAN_eV": 1.93, "final-state_part_in_r²SCAN_eV": -1.45}], "in_r²SCAN": {"bader_charge_without_and_with_the_hole_e": [0.38, -0.7], "species'_gain_of_bader_electrons_with_the_hole": 0.29, "correction_for_the_hole's_images_already_included_eV": 1.55}}, {"line": "C 1s", "atom": "C7", "which_is": "C in C12H29N3Ta, bonded to 3 H and C", "atoms_like_it_with_itself": 2, "bond_lengths_ang": {"H": [1.09, 1.09, 1.09], "C": [1.52]}, "height_over_the_clean_face's_outermost_heavy_atom_ang": 1.6, "binding_energy_eV": {"r²SCAN": 289.58, "HSE06": 289.58, "PBEsol": 289.51}, "shifts": [{"from": "free Ta(NtBu)(NEt2)3's C bonded to 3 H and C (the mean of 3 such atoms, at 289.68 eV in r²SCAN)", "eV": {"r²SCAN": -0.1, "HSE06": -0.13, "PBEsol": -0.23}, "initial-state_part_in_r²SCAN_eV": 1.46, "final-state_part_in_r²SCAN_eV": -1.56}], "in_r²SCAN": {"bader_charge_without_and_with_the_hole_e": [-0.05, -1.13], "species'_gain_of_bader_electrons_with_the_hole": 0.17, "correction_for_the_hole's_images_already_included_eV": 1.51}}, {"line": "C 1s", "atom": "C8", "which_is": "C in C12H29N3Ta, bonded to 3 H and C", "atoms_like_it_with_itself": 5, "bond_lengths_ang": {"H": [1.09, 1.09, 1.09], "C": [1.52]}, "height_over_the_clean_face's_outermost_heavy_atom_ang": 4.4, "binding_energy_eV": {"r²SCAN": 290.68, "HSE06": 290.68, "PBEsol": 290.61}, "shifts": [{"from": "free Ta(NtBu)(NEt2)3's C bonded to 3 H and C (the mean of 6 such atoms, at 290.05 eV in r²SCAN, which lie from 289.90 to 290.23)", "eV": {"r²SCAN": 0.63, "HSE06": 0.61, "PBEsol": 0.55}, "initial-state_part_in_r²SCAN_eV": 1.74, "final-state_part_in_r²SCAN_eV": -1.11}], "in_r²SCAN": {"bader_charge_without_and_with_the_hole_e": [-0.03, -1.1], "species'_gain_of_bader_electrons_with_the_hole": 0.25, "range_of_the_like_atoms'_initial-state_shifts_from_this_one_eV": [-0.08, 0.1], "correction_for_the_hole's_images_already_included_eV": 1.79}}, {"line": "C 1s", "atom": "C9", "which_is": "C in C12H29N3Ta, bonded to 2 H, N and C", "atoms_like_it_with_itself": 4, "bond_lengths_ang": {"H": [1.09, 1.09], "N": [1.46], "C": [1.52]}, "height_over_the_clean_face's_outermost_heavy_atom_ang": 4.4, "binding_energy_eV": {"r²SCAN": 291.42, "HSE06": 291.45, "PBEsol": 291.35}, "shifts": [{"from": "free Ta(NtBu)(NEt2)3's C bonded to 2 H, N and C (the mean of 6 such atoms, at 290.82 eV in r²SCAN, which lie from 290.63 to 291.03)", "eV": {"r²SCAN": 0.6, "HSE06": 0.58, "PBEsol": 0.51}, "initial-state_part_in_r²SCAN_eV": 1.8, "final-state_part_in_r²SCAN_eV": -1.2}], "in_r²SCAN": {"bader_charge_without_and_with_the_hole_e": [0.36, -0.76], "species'_gain_of_bader_electrons_with_the_hole": 0.32, "range_of_the_like_atoms'_initial-state_shifts_from_this_one_eV": [-0.14, 0.22], "correction_for_the_hole's_images_already_included_eV": 1.78}}, {"line": "Si 2p3/2", "atom": "Si10", "which_is": "surface Si bonded to 3 Si, and to N of the species", "atoms_like_it_with_itself": 1, "bond_lengths_ang": {"Si": [2.37, 2.39, 2.44], "species N": [1.73]}, "height_over_the_clean_face's_outermost_heavy_atom_ang": -0.2, "binding_energy_eV": {"r²SCAN": 104.39, "HSE06": 104.43, "PBEsol": 104.46}, "shifts": [{"from": "the substrate's own line", "eV": {"r²SCAN": 0.14, "HSE06": 0.13, "PBEsol": 0.12}, "initial-state_part_in_r²SCAN_eV": -0.07, "final-state_part_in_r²SCAN_eV": 0.21}], "in_r²SCAN": {"bader_charge_without_and_with_the_hole_e": [0.91, -0.19], "correction_for_the_hole's_images_already_included_eV": 1.36}}, {"line": "Si 2p3/2", "atom": "Si11", "which_is": "surface Si bonded to 3 Si, and to N of the species", "atoms_like_it_with_itself": 1, "bond_lengths_ang": {"Si": [2.38, 2.39, 2.51], "species N": [1.82]}, "height_over_the_clean_face's_outermost_heavy_atom_ang": -0.3, "binding_energy_eV": {"r²SCAN": 105.0, "HSE06": 105.07, "PBEsol": 105.04}, "shifts": [{"from": "the substrate's own line", "eV": {"r²SCAN": 0.75, "HSE06": 0.78, "PBEsol": 0.7}, "initial-state_part_in_r²SCAN_eV": 0.6, "final-state_part_in_r²SCAN_eV": 0.15}], "in_r²SCAN": {"bader_charge_without_and_with_the_hole_e": [0.48, -0.32], "correction_for_the_hole's_images_already_included_eV": 1.39}}, {"line": "Si 2p3/2", "atom": "Si12", "which_is": "surface Si bonded to 3 Si, and to Ta of the species", "atoms_like_it_with_itself": 1, "bond_lengths_ang": {"Si": [2.36, 2.37, 2.51], "species Ta": [2.53]}, "height_over_the_clean_face's_outermost_heavy_atom_ang": -0.2, "binding_energy_eV": {"r²SCAN": 104.4, "HSE06": 104.5, "PBEsol": 104.5}, "shifts": [{"from": "the substrate's own line", "eV": {"r²SCAN": 0.16, "HSE06": 0.21, "PBEsol": 0.16}, "initial-state_part_in_r²SCAN_eV": 0.14, "final-state_part_in_r²SCAN_eV": 0.02}], "in_r²SCAN": {"bader_charge_without_and_with_the_hole_e": [-0.32, -1.27], "correction_for_the_hole's_images_already_included_eV": 1.41}}], "agreement_of_the_functionals": {"shifts_whose_sign_they_agree_on": 11, "shifts_whose_sign_they_disagree_on": 0, "other_shifts_within_0.1_eV_of_zero_in_one_or_more": 1, "their_mean_span": "0.09 eV, or 17% of the shifts' mean size"}, "clean_face's_top_atoms'_binding_energies_in_r²SCAN_eV": ["Si bonded to 3 Si, 0.0 Å deep: 103.74", "Si bonded to 4 Si, 1.5 Å deep: 104.27", "Si bonded to 3 Si, 0.7 Å deep: 104.46"], "structure": {"about": "In Å, with z along the outward normal. The atoms with lines are numbered, and the rest of the species and the slab's nearest atoms follow.", "cell_ang": [[15.375, 0.0, 0.0], [0.0, 15.375, 0.0], [0.0, 0.0, 26.0]], "atoms": ["Ta1 0.00 0.00 0.00", "N2 4.63 -1.63 -0.69", "C3 4.68 -0.94 0.59", "N4 0.31 1.84 -0.51", "N5 -1.82 -0.51 0.55", "C6 0.28 3.19 0.12", "C7 -0.85 4.02 -0.47", "C8 1.95 -2.78 2.35", "C9 2.06 0.22 2.34", "Si10 4.50 -0.82 -2.22", "Si11 0.53 1.57 -2.29", "Si12 0.60 -0.94 -2.27", "C 1.62 3.88 -0.12", "C 0.05 3.04 1.63", "H 2.45 3.28 0.24", "H 1.63 4.85 0.38", "H 1.77 4.06 -1.19", "H -0.09 4.02 2.08", "H 0.90 2.57 2.11", "H -0.85 2.45 1.84", "H -1.83 3.55 -0.31", "H -0.72 4.15 -1.55", "H -0.86 5.02 -0.02", "C 6.06 -0.42 0.98", "C 4.64 -3.09 -0.67", "C 5.83 -3.71 0.04", "H 6.39 0.33 0.25", "H 6.80 -1.21 1.00", "H 6.01 0.06 1.96", "H 3.99 -0.10 0.56", "H 4.32 -1.63 1.36", "H 4.63 -3.43 -1.71", "H 3.70 -3.47 -0.23", "H 6.77 -3.38 -0.41", "H 5.78 -4.80 -0.02", "H 5.84 -3.44 1.10", "C 0.79 -1.87 2.02", "N 1.17 -0.55 1.48", "C 1.47 0.51 3.72", "H 1.57 -3.75 2.69", "H 2.58 -2.38 3.15", "H 2.57 -2.95 1.47", "H 0.14 -1.74 2.90", "H 0.18 -2.38 1.26", "H 3.00 -0.32 2.46", "H 2.31 1.14 1.82", "H 1.37 -0.40 4.31", "H 2.14 1.18 4.27", "H 0.49 0.98 3.65", "C -2.86 0.19 2.70", "C -2.77 0.39 1.19", "C -2.19 -1.94 0.61", "C -3.63 -2.25 0.22", "H -3.54 0.93 3.13", "H -1.88 0.32 3.17", "H -3.24 -0.80 2.95", "H -2.47 1.42 0.96", "H -3.75 0.28 0.73", "H -1.52 -2.49 -0.06", "H -2.01 -2.33 1.63", "H -3.76 -3.33 0.17", "H -4.35 -1.85 0.94", "H -3.88 -1.84 -0.76", "Si -1.31 -1.51 -3.54", "Si 2.58 -1.49 -3.46", "Si 6.39 -1.47 -3.49", "Si -1.45 2.10 -3.51", "Si 2.59 2.07 -3.40", "Si 4.40 1.60 -1.92", "Si -3.31 -0.58 -2.80", "Si -1.46 6.19 -3.49", "Si -3.31 1.63 -2.10", "Si -5.32 -1.50 -3.52", "Si 4.42 -6.44 -2.74", "Si 2.60 6.17 -3.47", "Si -1.37 4.15 -4.73", "Si -7.12 -0.99 -2.08", "Si 6.45 -5.55 -3.48", "Si 0.58 7.06 -2.74", "Si 8.26 -6.10 -2.02", "Si 6.36 -3.51 -4.72", "Si 6.35 0.31 -4.99", "Si 2.50 0.32 -4.96", "Si -1.32 0.34 -5.04", "Si 2.39 -5.56 -3.48", "Si 2.50 4.11 -4.68", "Si -3.27 6.72 -2.03"]}, "run_times": ["the ground state of a slab in VASP, in PBEsol and then r²SCAN, with its answer to a field (204 atoms): 1,167 s on 32 vCPUs (Intel Xeon).", "the ground state of a slab in VASP, in PBEsol and then r²SCAN and then HSE06 (204 atoms): 4,263 s on 16 vCPUs (AMD EPYC).", "a core hole of a slab in VASP, in PBEsol and then r²SCAN, 12 runs (204 atoms): 514 to 1,224 s each on 32 vCPUs (AMD EPYC, Intel Xeon).", "a core hole of a slab in VASP, in PBEsol and then r²SCAN and then HSE06, 12 runs (204 atoms): 1,980 to 4,509 s each on 16 vCPUs (AMD EPYC, Intel Xeon)."]}